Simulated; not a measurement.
{"material": "amorphous Si₅₈Al₄₂ oxide", "nominal_atomic_percent": {"Al": 15.05, "O": 64.16, "Si": 20.79}, "how_its_cells_were_made": "The learned potential PET-MAD-S 1.6 cooled 6 melts of about 101 atoms (starting temperature 3700 to 4300 K) at 82 to 95 K/ps, with its pressure corrected to DFT's, to 45% of their starting temperature, and then to 300 K in a few ps. VASP, in r²SCAN+rVV10 without spin, then relaxed each glass's atoms and volume at 0 K. Springs kept the hot anions from pairing. So fast a quench leaves more disorder than a real glass has, and the composition may really crystallise or unmix.", "cell": "Number 2 of 6. One cell's values scatter about the glass's.", "atoms_in_the_cell": {"Al": 14, "O": 63, "Si": 21}, "structure": {"method": "A learned potential's quench, last relaxed in r²SCAN+rVV10 by our DFT code.", "cubic_cell_side_angstrom": 10.924, "positions_angstrom": {"Al": [[9.3, 0.08, 5.1], [3.25, 5.11, 7.74], [1.17, 0.58, 4.55], [3.48, 7.81, 8.48], [9.6, 2.51, 6.93], [5.69, 3.5, 7.09], [0.31, 5.06, 2.52], [0.43, 4.77, 5.84], [5.29, 8.54, 2.02], [3.53, 3.28, 10.3], [7.9, 9.17, 7.56], [6.63, 1.08, 6.31], [4.88, 1.97, 1.69], [3.18, 1.74, 6.7]], "O": [[4.26, 6.66, 7.23], [10.6, 3.49, 2.75], [2.07, 10.49, 0.73], [5.7, 2.92, 2.88], [2.08, 6.59, 8.25], [6.32, 4.74, 8.04], [1.0, 5.37, 4.21], [10.64, 7.33, 9.28], [3.27, 6.9, 4.83], [5.85, 9.29, 0.5], [8.09, 7.33, 3.83], [1.99, 3.11, 9.56], [6.5, 0.71, 1.77], [0.07, 10.26, 5.37], [0.51, 0.94, 10.02], [10.17, 3.52, 5.44], [10.5, 7.64, 4.68], [8.25, 2.67, 3.78], [10.04, 6.25, 2.41], [3.44, 4.66, 3.5], [3.62, 8.91, 2.2], [6.32, 2.98, 5.55], [3.96, 4.89, 9.52], [2.11, 1.74, 5.37], [2.43, 1.06, 8.1], [4.24, 5.63, 1.06], [1.86, 10.53, 3.35], [7.36, 3.17, 9.94], [3.94, 0.65, 2.14], [6.21, 1.97, 7.94], [8.9, 9.3, 6.01], [9.92, 8.83, 2.49], [5.93, 6.66, 5.19], [7.09, 4.92, 3.8], [6.17, 6.39, 10.39], [10.77, 9.4, 10.75], [3.98, 9.41, 8.09], [8.54, 10.78, 3.38], [2.26, 4.87, 6.14], [10.58, 0.33, 1.57], [0.14, 2.29, 7.78], [10.43, 1.32, 4.27], [6.53, 0.66, 4.62], [6.52, 10.26, 7.12], [8.56, 1.16, 6.31], [4.59, 0.63, 6.45], [6.84, 0.48, 10.04], [8.59, 3.61, 7.67], [1.72, 5.12, 1.55], [7.17, 7.75, 8.24], [8.38, 5.61, 9.4], [4.69, 8.91, 5.72], [5.8, 6.95, 2.53], [10.78, 5.68, 7.15], [4.97, 2.21, 10.45], [3.82, 7.46, 10.1], [8.47, 7.88, 10.54], [9.19, 9.56, 8.65], [0.47, 8.25, 7.02], [8.34, 10.2, 0.84], [3.94, 3.42, 7.22], [3.53, 3.22, 1.2], [6.27, 9.42, 3.17]], "Si": [[4.87, 10.01, 6.9], [9.75, 8.6, 9.81], [10.49, 8.77, 5.81], [2.59, 5.46, 4.61], [9.41, 10.25, 2.02], [6.71, 6.49, 3.75], [0.49, 6.91, 7.96], [7.71, 4.3, 8.78], [2.9, 10.34, 2.14], [9.84, 2.81, 3.94], [3.22, 4.69, 1.87], [0.57, 10.78, 0.27], [6.36, 1.94, 9.59], [6.77, 3.36, 3.97], [6.81, 10.53, 0.49], [1.24, 1.83, 8.86], [4.59, 6.14, 10.5], [4.58, 7.31, 5.72], [9.6, 7.47, 3.3], [7.49, 6.95, 9.62], [6.82, 10.87, 3.27]]}}, "density": {"method": "The volume that VASP's r²SCAN+rVV10 gave after the learned potential's quench.", "known_error": "It was 4% from the measured density (root mean square) in 45 oxide glasses and dense films.", "g_per_cm3": 2.52}, "thermal_conductivity": {"method": "Calculated by the harmonic theory of Allen and Feldman, in r²SCAN+rVV10 without spin, by our plane-wave PAW DFT code. That relaxed the cell's atoms again at its volume, to 0.003 eV/Å, and found its force constants by perturbation theory, at 500 eV and Γ. They were interpolated to 4×4×4 wavevectors, with the long-ranged forces of the Born charges. A mode's diffusivity sums its couplings to the others by the heat flux, and we gave that sum's delta function a Gaussian's standard deviation of 1.5 meV, which is four spacings of the lower half of the modes. The modes have Bose–Einstein statistics, and the structure is frozen at every temperature. Anharmonicity, the long free paths of sound waves, any electrons' heat and a film's interfaces are left out.", "known_error": "It usually reads low, and it failed its check on films. For about 55 bulk oxide glasses at room temperature, it gave a median 0.8 of the measured value, and 0.65 to 1.1 for eight in ten. About a quarter of those were measured as diffusivities, which we multiplied by our own heat capacities. For 19 oxide and nitride films the median was 0.8 too, but that range was 0.5 to 1.6, and it predicted the changes between one laboratory's films no better than assuming none. In–Zn and In–Ga–Zn oxides read 0.45 to 0.75, and no oxide of Hf or Zr could be checked. Other temperatures are nearly unchecked, and the cold values can be much lower still, as Si₃N₄'s was at 100 K.", "at_300_k_w_per_m_k": 0.972, "along_x_y_and_z_at_300_k_w_per_m_k": [1.1, 0.942, 0.874], "by_temperature_w_per_m_k": {"100 K": 0.446, "150 K": 0.645, "200 K": 0.789, "250 K": 0.894, "300 K": 0.972, "400 K": 1.08, "500 K": 1.14, "600 K": 1.19}}, "dielectric_response": {"method": "Perturbation theory in r²SCAN+rVV10 by our DFT code, on a shifted 2×2×2 mesh, with the ions' part from the harmonic modes at Γ. One soft mode can dominate that part in a cell.", "known_error": "These weren't themselves checked against measurements. In 356 oxide cells both constants were a median 2% above those of a method in VASP, whose static constant erred by about 25% against measured oxides. That one was 1.6 to 1.8 times too high for five of nine films with much La or Zr, and only 0.4 to 0.6 of the four highest measured constants, those of Nb₂O₅, SrTa₂O₆, LaLuO₃ and a bismuth borate.", "electronic_dielectric_constant": 2.37, "static_dielectric_constant": 5.18, "mean_born_charges_e": {"Al": 2.71, "O": -1.66, "Si": 3.17}}, "run_times": ["r²SCAN+rVV10 relaxation, perturbation theory with a field and Allen–Feldman sums in our DFT code (98 atoms): 357 s on 16 vCPUs (AMD EPYC)."]}